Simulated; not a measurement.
{"formula": "Ni1.5Nb1.5P", "space_group": "I-4", "property": "random alloy", "of": {"alloy": "(Ni1-xNbx)3P", "x": 0.5}, "method": {"name": "r²SCAN on a special quasirandom cell of 64 atoms, at 0 K and without the entropy of mixing", "program": "The DFT code, and icet 4.0 for the arrangement", "known_error": "We have no test on such alloys, and in our tests on eight alloys of two metals, the mixing energy missed the measured or fitted one by 17 meV per atom on average, and by 48 in Cu–Au."}, "notes": ["Neither end member was found to have moments, and the cell was calculated without spin.", "Ni is spread evenly over 3 kinds of site, though real atoms may prefer one."], "caution": "Some of these results are doubtful; see the notes after them.", "structure": {"cell": {"a": 9.363, "c": 5.048}, "sites": [[{"Ni": 0.5, "Nb": 0.5}, "8g", 0.001, 0.1418, 0.2321], [{"Ni": 0.5, "Nb": 0.5}, "8g", 0.1036, 0.5897, 0.0382], [{"Ni": 0.5, "Nb": 0.5}, "8g", 0.194, 0.7004, 0.5117], ["P", "8g", -0.0005, 0.2133, 0.7445]], "relaxed_in": "r²SCAN", "starting_structure": "one between the relaxed Ni3P and Nb3P, both begun in the structure of Ni3P, which is a measured one from the Crystallography Open Database"}, "values": {"mixing_energy_meV_per_atom": 57.9, "interaction_parameter_eV_per_shared_site": 0.309, "formation_energy_eV_per_atom": -0.511, "density_g_per_cm3": 7.77, "volume_Å3_per_atom": 13.8, "volume_above_vegards_law_percent": 3.6}, "ground_state": {"method": "r²SCAN", "program": "dft", "energy_above_hull_meV_per_atom": 294}, "notes_on_the_results": {"notes": ["The cell didn't keep the structure that is given, since its atoms moved up to 1.6 Å from their sites, so its values are those of a distorted form.", "Among measured and predicted phases the hull is of Nb5Ni4P4 (I4/m), NbNi3 (Pmmn) and Nb2NiP (P2_1/m), and lies 236 meV per atom below the end members in this structure, from which the mixing energy is taken.", "The mixing energy takes the end members on the cell's own k-points, and would be 57.8 meV per atom with them on their usual meshes. In our tests on small cells of metals, the k-points left errors of up to 4 meV per atom in the mixing energy.", "The structure is the supercell's average, in Ni3P's symmetry, and the atoms lie up to 1.57 Å from its sites. A learned potential took the relaxation's first steps, and DFT finished it.", "The formation energy is relative to ferromagnetic fcc Ni, bcc Nb and black P (measured enthalpies usually start from red P or else from white P, which lies higher)."]}, "run_times": {"this_property": ["r²SCAN single point, 9 runs (16 atoms): from 16 s (192 k-points, light settings) to 3.5 min (648 k-points) on 4 vCPUs, summing to 10 min.", "r²SCAN single point, 2 runs (32 atoms, spin-polarised, light settings): 26 s (90 k-points) and 97 s (96 k-points) on 16 vCPUs.", "r²SCAN single point (32 atoms, 96 k-points, spin-polarised, light settings): 5 s on one H100 GPU.", "r²SCAN relaxation (16 atoms, 320 k-points, 5 steps): 30 s on 16 vCPUs (AMD EPYC).", "r²SCAN single point with band energies (16 atoms, 320 k-points, bands at 193 k-points): 19 s on 16 vCPUs (AMD EPYC).", "The learned potential PET-MAD, first guess at the structure, which DFT may not use (16 atoms): 13 s on 4 vCPUs (AMD EPYC).", "r²SCAN single point, 3 runs (16 atoms): from 14 s (160 k-points, light settings) to 21 s (24 k-points, spin-polarised) on 4 vCPUs (AMD EPYC), summing to 55 s.", "r²SCAN single point, 13 runs: from 12 s (16 atoms, 160 k-points, spin-polarised, light settings) to 4.7 min (64 atoms, 120 k-points) on 16 vCPUs (AMD EPYC), summing to 9.4 min.", "r²SCAN relaxation, 4 runs: from 9 s (16 atoms, 81 k-points, 4 steps) to 4.1 min (64 atoms, 48 k-points, 5 steps) on 16 vCPUs (AMD EPYC), summing to 4.8 min.", "r²SCAN single point with band energies (16 atoms, 160 k-points, bands at 166 k-points): 24 s on 16 vCPUs (AMD EPYC).", "The learned potential PET-MAD, relaxations of the shaken end members, with the choice of their supercell (64 atoms): 42 s on 4 vCPUs (AMD EPYC).", "icet and the learned potential PET-MAD, search for a special quasirandom structure, and its relaxation to start DFT from (64 atoms): 49 s on 4 vCPUs (Intel Xeon).", "r²SCAN relaxation, unconverged, 3 runs (64 atoms, 48 k-points, 6 steps): 5.8 to 6.2 min each on 16 vCPUs (AMD EPYC), summing to 18 min.", "Together these used 10 vCPU-hours and 5 s of an H100.", "Its runs, timed or not, include those on its pure end members."]}}